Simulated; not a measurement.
{"formula": "Ca2TiSnSi2O10", "space_group": "P-1", "property": "electric field gradients and quadrupole couplings", "method": {"name": "r²SCAN", "program": "dft", "known_error": "In our tests on 74 crystals, 83 quadrupole couplings of various elements lay typically 10% from the measured ones, and within 25% four times in five, though small ones can be far off."}, "notes": ["The gradients are for atoms at rest. Vzz is the tensor's principal value of largest size. A coupling is the size of eQVzz/h, for the isotope's tabulated quadrupole moment Q (Stone, IAEA, INDC(NDS)-0833, 2021). A site's number counts its element's sites in the structure's order.", "Spin–orbit coupling is left out, which can move the gradients at and beside Sn. In our tests it moved some heavy elements' by next to nothing, and Bi's in Bi₂Se₃ by over half.", "The remaining notes are on the crystal's structure and ground state.", "In a wide-gap oxide of Ti, V, Nb, Ta, Mo or W, the gap in r²SCAN is typically 0 to 15% below the measured edge of absorption, by our tests."], "values": {"sites": {"Ca": {"Vzz_1e21_V_per_m2": 5.63, "asymmetry": 0.67, "isotope": "43Ca", "quadrupole_coupling_size_MHz": 5.55, "highest_NQR_line_MHz": 1.13}, "Ti": {"Vzz_1e21_V_per_m2": -11.1, "asymmetry": 0.17, "Vzz_axis": "towards a neighbouring O", "isotope": "49Ti", "quadrupole_coupling_size_MHz": 66.1, "highest_NQR_line_MHz": 14.1}, "Sn": {"Vzz_1e21_V_per_m2": -14.5, "asymmetry": 0.22}, "Si": {"Vzz_1e21_V_per_m2": -0.97, "asymmetry": 0.66}, "O1": {"Vzz_1e21_V_per_m2": 6.35, "asymmetry": 0.16, "isotope": "17O", "quadrupole_coupling_size_MHz": 3.93, "highest_NQR_line_MHz": 1.17}, "O2": {"Vzz_1e21_V_per_m2": 5.01, "asymmetry": 0.23, "isotope": "17O", "quadrupole_coupling_size_MHz": 3.1, "highest_NQR_line_MHz": 0.92}, "O3": {"Vzz_1e21_V_per_m2": 7.32, "asymmetry": 0.29, "isotope": "17O", "quadrupole_coupling_size_MHz": 4.53, "highest_NQR_line_MHz": 1.34}, "O4": {"Vzz_1e21_V_per_m2": 6.39, "asymmetry": 0.35, "isotope": "17O", "quadrupole_coupling_size_MHz": 3.96, "highest_NQR_line_MHz": 1.16}, "O5": {"Vzz_1e21_V_per_m2": 5.01, "asymmetry": 0.15, "isotope": "17O", "quadrupole_coupling_size_MHz": 3.1, "highest_NQR_line_MHz": 0.926}}}, "structure": {"cell": {"a": 5.462, "b": 5.534, "c": 7.132, "alpha": 104.47, "beta": 103.35, "gamma": 106.02}, "sites": [["Ca", "2i", 0.3334, 0.6666, 0.2245], ["Ti", "1a", 0, 0, 0], ["Sn", "1b", 0, 0, 0.5], ["Si", "2i", 0.3211, 0.6837, 0.7513], ["O", "2i", 0.0799, 0.9243, 0.2405], ["O", "2i", 0.1001, 0.6843, 0.8735], ["O", "2i", 0.2682, 0.3871, 0.5994], ["O", "2i", 0.3222, 0.8879, 0.6206], ["O", "2i", 0.386, 0.2418, 0.0783]], "relaxed_in": "r²SCAN", "starting_structure": "a calculated one from the Materials Project"}, "ground_state": {"method": "r²SCAN", "program": "dft", "energy_above_hull_meV_per_atom": 1, "magnetic_order": "none"}, "run_times": {"this_property": ["r²SCAN single point with electric field gradients (16 atoms, 245 k-points): 14 s on 16 vCPUs (AMD EPYC)."]}}